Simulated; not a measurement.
{"formula": "BeAl6O10", "space_group": "P2_1/c", "property": "relaxed structure and ground state", "method": {"name": "PBEsol", "program": "dft", "in_general": "The crystal is relaxed with density functional theory in a plane-wave PAW code, using PBEsol, a GGA functional, with spin. DFT starts from a learned potential's guess (PET-MAD or PET-OMat) where that lies near the starting structure, and from the starting structure too where the guess goes far. A few collinear magnetic orders are tried wherever a moment survives, and the relaxation keeps the starting symmetry unless such an order lowers it. All this is at 0 K, for perfectly ordered crystals, without zero-point energy, spin–orbit coupling, a Hubbard U or long-range dispersion forces."}, "structure": {"cell": {"a": 8.942, "b": 13.852, "c": 9.575, "beta": 90.03}, "sites": [["Be", "4e", 0.1557, 0.1444, 0.1257], ["Be", "4e", 0.3443, 0.6453, 0.3726], ["Al", "4e", 0.0581, 0.1492, 0.4591], ["Al", "4e", 0.123, 0.6407, 0.5449], ["Al", "4e", 0.1296, 0.5412, 0.2799], ["Al", "4e", 0.1303, 0.7482, 0.2941], ["Al", "4e", 0.1401, 0.5422, 0.8069], ["Al", "4e", 0.1451, 0.1558, 0.7903], ["Al", "4e", 0.3542, 0.6553, 0.0388], ["Al", "4e", 0.3653, 0.0399, 0.0302], ["Al", "4e", 0.3658, 0.0426, 0.5581], ["Al", "4e", 0.3697, 0.2483, 0.0454], ["Al", "4e", 0.3765, 0.1404, 0.2948], ["Al", "4e", 0.4437, 0.6489, 0.7056], ["O", "4e", 0.0005, 0.059, 0.8521], ["O", "4e", 0.005, 0.7433, 0.6309], ["O", "4e", 0.0071, 0.0494, 0.3628], ["O", "4e", 0.0088, 0.6556, 0.8684], ["O", "4e", 0.0197, 0.6464, 0.3761], ["O", "4e", 0.2417, 0.6488, 0.7108], ["O", "4e", 0.2456, 0.0561, 0.7099], ["O", "4e", 0.2444, 0.15, 0.9708], ["O", "4e", 0.2439, 0.2376, 0.2059], ["O", "4e", 0.2488, 0.5558, 0.447], ["O", "4e", 0.2483, 0.0535, 0.1995], ["O", "4e", 0.2542, 0.6509, 0.2184], ["O", "4e", 0.2556, 0.7382, 0.4545], ["O", "4e", 0.2585, 0.5521, 0.9608], ["O", "4e", 0.2599, 0.1497, 0.461], ["O", "4e", 0.48, 0.1483, 0.1279], ["O", "4e", 0.4922, 0.1535, 0.6196], ["O", "4e", 0.4938, 0.5494, 0.6085], ["O", "4e", 0.495, 0.2431, 0.3828], ["O", "4e", 0.4977, 0.5591, 0.1049]], "relaxed_in": "PBEsol", "starting_structure": "a measured one from the Crystallography Open Database", "before_relaxation": {"space_group": "P2_1/c", "cell": {"a": 8.924, "b": 13.812, "c": 9.548, "beta": 90.03}, "sites": [["Be", "4e", 0.1557, 0.1441, 0.1254], ["Be", "4e", 0.3444, 0.645, 0.3722], ["Al", "4e", 0.0586, 0.1494, 0.4588], ["Al", "4e", 0.1229, 0.6407, 0.5451], ["Al", "4e", 0.1289, 0.5412, 0.2797], ["Al", "4e", 0.1301, 0.7484, 0.2944], ["Al", "4e", 0.1405, 0.542, 0.8074], ["Al", "4e", 0.1456, 0.1559, 0.7904], ["Al", "4e", 0.3535, 0.6554, 0.0389], ["Al", "4e", 0.3653, 0.0397, 0.0301], ["Al", "4e", 0.3657, 0.0426, 0.5586], ["Al", "4e", 0.3702, 0.2484, 0.0456], ["Al", "4e", 0.3768, 0.1405, 0.2951], ["Al", "4e", 0.4433, 0.6489, 0.7055], ["O", "4e", 0.0005, 0.059, 0.852], ["O", "4e", 0.0046, 0.7432, 0.6312], ["O", "4e", 0.008, 0.0497, 0.3624], ["O", "4e", 0.0087, 0.6556, 0.8692], ["O", "4e", 0.02, 0.6464, 0.3767], ["O", "4e", 0.2416, 0.6487, 0.7108], ["O", "4e", 0.245, 0.0557, 0.7097], ["O", "4e", 0.2454, 0.1501, 0.9704], ["O", "4e", 0.2447, 0.2379, 0.206], ["O", "4e", 0.2482, 0.5555, 0.4472], ["O", "4e", 0.2492, 0.0535, 0.1999], ["O", "4e", 0.2531, 0.651, 0.2179], ["O", "4e", 0.2548, 0.7387, 0.4546], ["O", "4e", 0.259, 0.552, 0.961], ["O", "4e", 0.2604, 0.1498, 0.461], ["O", "4e", 0.4797, 0.1485, 0.1285], ["O", "4e", 0.4919, 0.1533, 0.6204], ["O", "4e", 0.4936, 0.5497, 0.608], ["O", "4e", 0.4957, 0.2431, 0.3832], ["O", "4e", 0.4972, 0.5592, 0.1052]]}}, "values": {"volume_Å3_per_atom": 8.72, "density_g_per_cm3": 3.71, "formation_energy_eV_per_atom": -3.058, "band_gap_eV": 5.33, "least_direct_gap_eV": 5.33, "magnetic_order": "none"}, "measured": ["The calculation began from the structure of COD 1531069 (Alimpiev et al., Journal of Crystal Growth, 2002)."], "notes_on_the_results": {"notes": ["Relaxed BeAl₆O₁₀: space group P2_1/c, 136 atoms in the primitive cell, 8.72 Å³ per atom, 3.71 g/cm³", "Neighbours: Be1 and Be2 have 4 O at 1.57 to 1.70 Å [BeO₄ tetrahedron, angles 97 to 122°]. Al1 and Al12 have 4 O at 1.72 to 1.81 Å [AlO₄ tetrahedron, angles 106 to 117°]. Al2, Al3, Al4, Al8, Al10 and Al11 have 6 O at 1.83 to 2.04 Å [AlO₆ octahedron, uneven bonds, angles 79 to 104°]. Al5, Al6, Al7 and Al9 have 6 O at 1.82 to 2.05 Å [AlO₆ octahedron, uneven bonds, angles 77 to 105°]. O1, O2, O4, O17, O19 and O20 have 4 Al at 1.76 to 2.05 Å. O3 and O18 have 3 Al at 1.72 to 1.85 Å. O5, O8, O9, O10, O11, O12, O13 and O16 have 1 Be at 1.57 to 1.70 Å and 3 Al at 1.85 to 2.04 Å. O6 and O15 have 4 Al at 1.80 to 1.99 Å. O7 and O14 have 3 Al at 1.82 to 1.87 Å. The shortest Be–Al distance is 2.50 Å and Al–Al 2.71 Å.", "Formation energy: −3.058 eV per atom, from hcp Be (space group P6_3/mmc), fcc Al (space group Fm-3m) and O₂ molecules.", "Magnetism: no moments survive from a start with parallel spins.", "Band gap (PBEsol): 5.33 eV, direct, at Γ."]}, "run_times": {"this_calculation": ["The learned potential PET-MAD, first guess at the structure, which DFT may not use (136 atoms): 37 s on 4 vCPUs (AMD EPYC).", "PBEsol single point, 2 runs (136 atoms): 29 s (36 k-points) and 62 s (8 k-points, spin-polarised) on 16 vCPUs.", "PBEsol relaxation (136 atoms, 8 k-points, 5 steps): 25 s on 16 vCPUs (Intel Xeon).", "PBEsol single point with band energies, 2 runs (136 atoms, 8 k-points): 30 s (bands at 16 k-points) and 86 s (bands at 54 k-points) on 16 vCPUs.", "Together these used 64 vCPU-minutes."]}}